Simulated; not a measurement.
{"formula": "TiNi3", "space_group": "P6_3/mmc", "property": "relaxed structure and ground state", "method": {"name": "r²SCAN+D4", "program": "dft", "in_general": "The crystal is relaxed with density functional theory in a plane-wave PAW code, using r²SCAN+D4, with spin. That is r²SCAN, a meta-GGA functional, with the D4 correction for dispersion forces. DFT starts from a learned potential's guess (PET-MAD or PET-OMat) where that lies near the starting structure, and from the starting structure too where the guess goes far. A few collinear magnetic orders are tried wherever a moment survives, and the relaxation keeps the starting symmetry unless such an order lowers it. All this is at 0 K, for perfectly ordered crystals, without zero-point energy, spin–orbit coupling or a Hubbard U. D4 adds an attraction between pairs of atoms, whose strength goes by their elements, their numbers of neighbours and their estimated charges, and a term for triples. For many elements the pairs' strength can change abruptly with the number of neighbours, which put steps of up to 40 meV per atom in the energies of their measured crystals as we scaled the cells. Such steps turned up with Be, Na, Mg, K, Ca, Cr, Mn, Fe, Co, Ni, Rb, Sr, Tc, Ru, Pd, In, Sn, Cs, Ba, Eu, Re, Os, Tl and Pb, though seldom with some of them. Smaller ones, of up to about 7 meV per atom, also turned up with some of the other elements, most often Mo and W."}, "notes": ["The dispersion term of r²SCAN+D4 can change abruptly with an atom's number of neighbours. As we scaled measured crystals' cells, this put steps of up to 12 meV per atom in the energies of some with Ni. We didn't check this crystal or its elements' references for such a step. One could make its cell and energy wrong."], "structure": {"cell": {"a": 5.04, "c": 8.216}, "sites": [["Ti", "2a", 0, 0, 0], ["Ti", "2c", "1/3", "2/3", 0.25], ["Ni", "6g", 0.5, 0, 0], ["Ni", "6h", 0.8278, 0.6556, 0.25]], "relaxed_in": "r²SCAN+D4", "starting_structure": "a measured one from the Crystallography Open Database", "before_relaxation": {"space_group": "P6_3/mmc", "cell": {"a": 5.096, "c": 8.304}, "sites": [["Ti", "2a", 0, 0, 0], ["Ti", "2c", "1/3", "2/3", 0.25], ["Ni", "6g", 0.5, 0, 0], ["Ni", "6h", 0.8334, 0.6668, 0.25]]}}, "values": {"volume_Å3_per_atom": 11.3, "density_g_per_cm3": 8.23, "formation_energy_eV_per_atom": -0.464, "band_gap_eV": 0.0, "magnetic_order": "none"}, "measured": ["Measured at an unlisted temperature: a = 5.096 Å and c = 8.304 Å (Zeitschrift für Kristallographie 101, 78, 1939; COD 1010452). Cells that old were often given in kX units, and so may be 0.2% too short. The relaxed volume is 3.2% smaller. In the measured cell, the relaxed fractional coordinates put every atom within 0.05 Å of its measured place."], "notes_on_the_results": {"notes": ["Relaxed TiNi₃: space group P6_3/mmc, 16 atoms in the primitive cell, 11.30 Å³ per atom, 8.23 g/cm³", "Neighbours: Ti1 has 12 Ni (6 at 2.52 and 6 at 2.55 Å) [cuboctahedron]. Ti2 has 12 Ni at 2.52 Å [anticuboctahedron]. Ni1 has 8 Ni (4 at 2.50 and 4 at 2.52 Å) and 4 Ti at 2.52 Å [cuboctahedron]. Ni2 has 8 Ni (2 at 2.44, 4 at 2.50 and 2 at 2.60 Å) and 4 Ti (2 at 2.52 and 2 at 2.55 Å) [anticuboctahedron]. The shortest Ti–Ti distance is 3.56 Å.", "Formation energy: −0.464 eV per atom, from ω-Ti (space group P6/mmm; r²SCAN+D4 puts this form 18 meV per atom lower than hcp Ti) and ferromagnetic fcc Ni (space group Fm-3m).", "Magnetism: no moments. No lower state came from starting with parallel spins.", "Band gap (r²SCAN+D4): none, as the valence and conduction bands overlap, by at least 0.58 eV. The density of states at the Fermi level, averaged over about 0.1 eV, is 0.17 per eV per atom."]}, "run_times": {"this_calculation": ["r²SCAN+D4 single point, 5 runs (16 atoms): from 14 s (245 k-points, light settings) to 29 s (600 k-points) on 4 vCPUs (Intel Xeon), summing to 1.8 min.", "r²SCAN+D4 relaxation (16 atoms, 320 k-points, 6 steps): 9 s on 16 vCPUs (AMD EPYC).", "r²SCAN+D4 single point with band energies, 2 runs (16 atoms, 320 k-points): 13 s (bands at 125 k-points) and 21 s (bands at 328 k-points) on 16 vCPUs (Intel Xeon).", "r²SCAN+D4 single point with band energies, 2 runs (16 atoms, 320 k-points): 15 s (bands at 6 k-points) and 20 s (bands at 30 k-points) on 4 vCPUs (Intel Xeon).", "Together these used 21 vCPU-minutes."]}}